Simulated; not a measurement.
{"formula": "SrHfO3", "space_group": "I4/mcm", "property": "band gap under pressure", "method": {"name": "r²SCAN, from cells of slightly less and more volume with the shape and atoms relaxed, at 0 K", "program": "dft", "known_error": "In our tests of r²SCAN on nine mostly stiff crystals without moments, the gap's dE/d ln V was on average 1.0 eV from the measured one and its dE/dP 7 meV per GPa, though a soft crystal's error per GPa can be many times that."}, "notes": ["The slopes leave out spin–orbit coupling, which can change them.", "The remaining notes are on the crystal's structure and ground state.", "A real form can lie above another if it is made at high pressure or temperature. DFT can also misrank two forms, as r²SCAN puts rutile above anatase, and hcp Co above bcc.", "The gap in r²SCAN is typically 20 to 30% too narrow, by our tests.", "With spin–orbit coupling a gap in r²SCAN is usually too narrow, so it needn't be nearer the real one than the gap without."], "caution": "Some of these results are doubtful; see the notes after them.", "values": {"gap_slope_with_pressure_meV_per_GPa": null, "gap_slope_with_log_volume_eV": null, "least_direct_gap_slope_with_log_volume_eV": null, "hydrostatic_bulk_modulus_GPa": 163}, "structure": {"cell": {"a": 5.743, "c": 8.294}, "sites": [["Sr", "4b", 0, 0.5, 0.25], ["Hf", "4c", 0, 0, 0], ["O", "4a", 0, 0, 0.25], ["O", "8h", 0.1959, 0.6959, 0]], "relaxed_in": "r²SCAN", "starting_structure": "a calculated one from the Materials Project"}, "ground_state": {"method": "r²SCAN", "program": "dft", "energy_above_hull_meV_per_atom": 7, "band_gap_eV": 4.7, "band_gap_with_spin_orbit_eV": 4.58, "magnetic_order": "none"}, "notes_on_the_results": {"notes": ["With 2% less and more volume (steps of 0.02 in ln V), and the shape and atoms relaxed, the pressure changes by +3.38 and −3.13 GPa, which is a bulk modulus of 163 GPa. Each 1% of volume changes a by 0.38% and c by 0.24%.", "The r²SCAN gap changes by +55 meV when squeezed and by −71 meV when stretched. Those make no single slope. The squeezed side alone gives a dE/d ln V of −2.75 eV and the stretched side −3.57, and neither counts as a result.", "The least direct gap changes by +26 meV when squeezed and by −47 meV when stretched. Those make no single slope. The squeezed side alone gives a dE/d ln V of −1.30 eV and the stretched side −2.34, and neither counts as a result.", "Its elastic constants didn't settle whether the structure is mechanically stable, and these results are for it with its symmetry kept.", "The remaining notes are on the crystal's structure and ground state.", "The crystal lies 7 meV per atom above another structure of this formula, one from the Materials Project in space group Pnma."]}, "run_times": {"this_property": ["r²SCAN relaxation in a fixed cell, 5 runs (10 atoms, 7×7×7 k-mesh): from 4 s (1 step) to 9 s (3 steps) on 16 vCPUs, summing to 30 s.", "r²SCAN single point with band energies, 3 runs (10 atoms, 75 k-points): from 5 s (bands at 37 k-points) to 5 s (bands at 38 k-points) on 4 vCPUs (AMD EPYC), summing to 15 s.", "Together these used 9.0 vCPU-minutes."]}}